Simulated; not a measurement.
{"formula": "CaPt2Zn4", "space_group": "P4_2/mnm", "property": "relaxed structure and formation energy", "method": {"name": "r²SCAN", "program": "our DFT code", "known_error": "On alloys and other crystals with few anions or none in our tests, it missed measured formation enthalpies by 0.05 eV per atom and volumes by 1.5% on average. Its competing phases and elements may have used any of our builds. Put on one zero, their energies agreed within 0.13 meV per atom in nine of ten, but about one magnetic run in fifty ended in another state."}, "notes": ["A learned potential took the relaxation's first steps, and DFT finished it. No distortion of lower symmetry was looked for, except any that an order of spins or orbitals brings, so the crystal may be unstable against one.", "The values with spin–orbit coupling rest on a further run, with no atom moved. All the others leave it out. In our tests on six compounds, our DFT code and VASP differed by 0.01 eV per atom on average in the coupling's effect on the formation energy.", "The hull is built from a list of measured and predicted phases of these elements, in the same method. Most of those were relaxed by a learned potential and then loosely by DFT, which in a few left the potential's cell as it was.", "In our tests the cohesive energies of 22 transition metals missed by 0.4 eV per atom on average, and a compound carries its elements' errors in proportion.", "The states at the Fermi level are averaged over about 0.1 eV.", "The formation energy is relative to fcc Ca, fcc Pt and hcp Zn.", "Our list of phases has no other structure of this formula, so none was compared."], "structure": {"cell": {"a": 7.527, "c": 4.184}, "sites": [["Ca", "2a", 0, 0, 0], ["Pt", "4f", 0.2785, 0.2785, 0], ["Zn", "8i", 0.1466, 0.5955, 0]], "relaxed_in": "r²SCAN", "before_relaxation": {"source": "a calculated one from the Alexandria database", "space_group": "P4_2/mnm", "cell": {"a": 7.604, "c": 4.258}, "sites": [["Ca", "2a", 0, 0, 0], ["Pt", "4f", 0.2783, 0.2783, 0], ["Zn", "8i", 0.1492, 0.5958, 0]]}}, "values": {"formation_energy_eV_per_atom": -0.65, "energy_above_hull_meV_per_atom": 0, "cohesive_energy_eV_per_atom": 3.41, "band_gap_eV": 0.0, "states_at_fermi_level_per_eV_per_atom": 0.29, "unenhanced_sommerfeld_coefficient_mJ_per_K2_per_mol_of_atoms": 0.68, "density_g_per_cm3": 9.69, "volume_Å3_per_atom": 16.93, "magnetic_order": "none", "formation_energy_with_spin_orbit_eV_per_atom": -0.627, "band_gap_with_spin_orbit_eV": 0.0, "states_at_fermi_level_with_spin_orbit_per_eV_per_atom": 0.29, "dimensions_of_bonding": 3, "is_polar": false, "nearest_neighbours_Å": {"Pt–Zn": 2.57, "Ca–Pt": 2.96}, "neighbours": {"Ca": "6 Pt (2 at 2.96 and 4 at 3.15 Å) and 12 Zn (4 at 3.24 and 8 at 3.46 Å)", "Pt": "6 Zn (4 at 2.57 and 2 at 2.58 Å) and 3 Ca (1 at 2.96 and 2 at 3.15 Å)", "Zn": "3 Pt (2 at 2.57 and 1 at 2.58 Å), 6 Zn (1 at 2.63, 1 at 2.75 and 4 at 2.80 Å) and 3 Ca (1 at 3.24 and 2 at 3.46 Å) [1 more Pt at 3.34 Å]"}, "lowest_mixture_of_other_formulas": [{"formula": "CaPt2Zn3", "space_group": "P6/mmm", "share_of_atoms": 0.803, "formation_energy_eV_per_atom": -0.729, "structure_is_by_analogy": true}, {"formula": "Ca4Zn51", "space_group": "R-3", "share_of_atoms": 0.125, "formation_energy_eV_per_atom": -0.196, "structure_is_from": "the Materials Project"}, {"formula": "PtZn3", "space_group": "I4/mmm", "share_of_atoms": 0.073, "formation_energy_eV_per_atom": -0.441, "structure_is_from": "the Materials Project"}], "energy_above_that_mixture_meV_per_atom": -9}, "notes_on_the_results": {"notes": ["The relaxed crystal is itself among the listed phases, one from Alexandria.", "No lower state came from starting with parallel spins."]}, "run_times": {"relaxation_and_ground_state": ["The learned potential PET-MAD, first guess at the structure, which DFT may not use (14 atoms): 12 s on 4 vCPUs (AMD EPYC).", "Our DFT code, r²SCAN single point, 5 runs (14 atoms): from 12 s (160 k-points, light settings) to 36 s (160 k-points, spin-polarised, light settings) on 4 vCPUs, summing to 1.7 min.", "Our DFT code, r²SCAN relaxation (14 atoms, 160 k-points, 5 steps): 26 s on 4 vCPUs (Intel Xeon 6975P-C).", "Our DFT code, r²SCAN single point with band energies (14 atoms, 180 k-points, bands at 118 k-points): 62 s on 4 vCPUs (Intel Xeon Platinum 8259CL).", "Our DFT code, r²SCAN single point with density of states (14 atoms, 108 k-points, 864-point k-mesh for the density of states): 22 s on 4 vCPUs (Intel Xeon 6975P-C).", "Our DFT code, r²SCAN+SOC single point with density of states (14 atoms, 108 k-points, 864-point k-mesh for the density of states): 3.3 min on 4 vCPUs (Intel Xeon Platinum 8259CL).", "Together these used 28 vCPU-minutes."]}}